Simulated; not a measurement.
{"formula": "Zr3Mn8Al", "space_group": "P3m1", "property": "electric field gradients and quadrupole couplings", "method": {"name": "r²SCAN", "program": "dft", "known_error": "In our tests on 74 crystals, none a known magnet or with a U, 83 quadrupole couplings lay typically 10% from the measured ones, but small ones can be far off, and in four salts with nearly degenerate d orbitals Fe's Mössbauer splittings were mostly 1.6 to 3 times too large."}, "notes": ["The gradients are for atoms at rest. Vzz is the tensor's principal value of largest size. A coupling is the size of eQVzz/h, for the isotope's tabulated quadrupole moment Q (Stone, IAEA, INDC(NDS)-0833, 2021). A site's number counts its element's sites in the structure's order.", "The remaining notes are on the crystal's structure and ground state.", "A non-collinear magnetic order, of which none was calculated, may be lower.", "r²SCAN can give a metal moments that are too large, or that the real one lacks, and can choose the wrong order.", "r²SCAN's large moments on Mn made several metals' volumes over 5% too large in our tests."], "caution": "Some of these results are doubtful; see the notes after them.", "structure": {"cell": {"a": 5.165, "c": 8.228}, "sites": [["Zr", "1a", 0, 0, 0], ["Zr", "1a", 0, 0, 0.363], ["Zr", "1b", "1/3", "2/3", 0.5154], ["Mn", "1c", "2/3", "1/3", 0.4338], ["Mn", "1c", "2/3", "1/3", 0.9352], ["Mn", "3d", 0.4954, 0.5046, 0.1846], ["Mn", "3d", 0.8377, 0.1623, 0.6894], ["Al", "1b", "1/3", "2/3", 0.8782]], "relaxed_in": "r²SCAN", "starting_structure": "a calculated one from the Materials Project"}, "values": {"sites": {"Zr1": {"Vzz_1e21_V_per_m2": -2.98, "asymmetry": 0.52, "isotope": "91Zr", "quadrupole_coupling_size_MHz": 12.7, "highest_NQR_line_MHz": 3.62}, "Zr2": {"Vzz_1e21_V_per_m2": -1.75, "asymmetry": 0.34, "isotope": "91Zr", "quadrupole_coupling_size_MHz": 7.43, "highest_NQR_line_MHz": 2.18}, "Zr3": {"Vzz_1e21_V_per_m2": -3.49, "asymmetry": 0.32, "isotope": "91Zr", "quadrupole_coupling_size_MHz": 14.9, "highest_NQR_line_MHz": 4.37}, "Mn1": {"Vzz_1e21_V_per_m2": -3.0, "asymmetry": 0.11, "isotope": "55Mn", "quadrupole_coupling_size_MHz": 23.9, "highest_NQR_line_MHz": 7.16}, "Mn2": {"Vzz_1e21_V_per_m2": -4.08, "asymmetry": 0.14, "isotope": "55Mn", "quadrupole_coupling_size_MHz": 32.5, "highest_NQR_line_MHz": 9.73}, "Mn3": {"Vzz_1e21_V_per_m2": 2.85, "asymmetry": 0.29, "isotope": "55Mn", "quadrupole_coupling_size_MHz": 22.7, "highest_NQR_line_MHz": 6.71}, "Mn4": {"Vzz_1e21_V_per_m2": -2.86, "asymmetry": 0.8, "isotope": "55Mn", "quadrupole_coupling_size_MHz": 22.8, "highest_NQR_line_MHz": 6.24}, "Al": {"Vzz_1e21_V_per_m2": -0.96, "asymmetry": 0.92, "Vzz_axis": "towards a neighbouring Zr", "isotope": "27Al", "quadrupole_coupling_size_MHz": 3.4, "highest_NQR_line_MHz": 0.912}}}, "ground_state": {"method": "r²SCAN", "program": "dft", "energy_above_hull_meV_per_atom": 38, "magnetic_order": "antiferromagnetic"}, "notes_on_the_results": {"notes": ["By Löwdin's projections, Al's p orbital along the axis of Vzz holds 0.99 electrons, and the two across it 0.94 each on average. These counts move charge from anions to cations, so they compare only between sites with like neighbours, and to about 0.03 electron. In our tests an imbalance of under 0.2 electron followed the gradient poorly.", "At Zr1, Zr2, Zr3, Mn1, Mn2, Mn3 and Mn4, a coarser mesh of k-points may change the gradient by up to a quarter, or by 0.04 × 10²¹ V/m² where it is small.", "The gradients are those of the magnetic state, whose order, uneven filling of the orbitals or slight distortion can give a site a gradient or an asymmetry that the structure's symmetry forbids. Where it makes a site's atoms differ, the largest is given. Vzz runs from +2.35 to +2.85 at Mn3. An NQR line leaves out the hyperfine field of that order, which would split it.", "Where the asymmetry is near 1, Vzz's sign and axis say little.", "The remaining notes are on the crystal's structure and ground state.", "In its magnetic order, a distortion strains the crystal by up to 1.3% and shifts atoms by up to 0.07 Å, which is averaged out in the structure that is given."]}, "run_times": {"this_property": ["r²SCAN single point with electric field gradients, 2 runs (24 atoms, spin-polarised): 2.1 min (224 k-points) and 12 min (480 k-points) on 16 vCPUs (AMD EPYC).", "r²SCAN single point (24 atoms, 224 k-points, spin-polarised): 2.8 min on 16 vCPUs (AMD EPYC).", "Together these used 4.4 vCPU-hours."]}}